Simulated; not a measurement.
{"formula": "EuAg", "space_group": "Pnma", "property": "magnetic ground state among collinear orders", "method": {"name": "r²SCAN", "program": "dft", "known_error": "On compounds whose moments are Eu's in our tests, it told rightly whether a magnet has a net moment or is an antiferromagnet in 40 of 65, gave a net moment to 25 of the 51 antiferromagnets, and gave moments to all 6 that have no magnetic order. Its competing phases and elements may have used one too. Put on one zero, their energies agreed within 0.13 meV per atom in nine of ten, but about one magnetic run in fifty ended in another state."}, "notes": ["The moments are spins alone, and a site's is that within a sphere whose radius is about 0.4 of its atom's shortest bond.", "The polarisation is averaged over about 0.1 eV.", "Eu's filled 4f levels lie too high, and can add states of one spin at the Fermi level, so the polarisation may be far too large.", "r²SCAN puts Eu's filled 4f levels too high, which narrows the gap of a compound of divalent Eu or closes it, and its volume can be 5% too small.", "r²SCAN can choose the wrong magnetic order in a metal."], "caution": "Some of these results are doubtful; see the notes after them.", "values": {"magnetic_order": "ferromagnetic", "kind_of_order_is_decided_in_this_method": true, "net_moment_μB_per_formula_unit": 7.37, "magnetisation_T": 1.49, "site_moments_μB": {"Eu": 6.93}, "spin_polarisation_at_fermi_level_percent": 34, "list_of_orders": [{"order": "parallel spins", "energy_meV_per_magnetic_atom": 0}, {"order": "spins opposed in half of the Eu–Eu pairs at 4.04 Å and all at 6.15 Å", "energy_meV_per_magnetic_atom": 16.0}, {"order": "spins opposed in 2/3 of the Eu–Eu pairs at 4.04 Å and half at 6.15 Å", "energy_meV_per_magnetic_atom": 16.9}, {"order": "spins opposed in 5/12 of the Eu–Eu pairs at 4.04 Å and 7/8 at 6.15 Å", "energy_meV_per_magnetic_atom": 17.0}, {"order": "spins opposed in all of the Eu–Eu pairs at 4.04 Å and none at 6.15 Å", "energy_meV_per_magnetic_atom": 31}]}, "structure": {"cell": {"a": 7.97, "b": 4.714, "c": 6.145}, "sites": [["Eu", "4c", 0.1792, 0.25, 0.1317], ["Ag", "4c", 0.0359, 0.25, 0.6267]], "relaxed_in": "r²SCAN", "starting_structure": "a measured one from the Crystallography Open Database"}, "ground_state": {"method": "r²SCAN", "program": "dft", "energy_above_hull_meV_per_atom": 0}, "notes_on_the_results": {"notes": ["By their coarse meshes of k-points, the list's energies can be several meV off.", "This is the lowest state found from 13 collinear starts. The list's distances and energies, per Eu, are from rougher runs with fewer k-points, on the structure relaxed from parallel spins. With the two compared states relaxed and with the full k-points, the best other state lies 13.1 meV per Eu higher. The list leaves out further states, from +17.1 up."]}}